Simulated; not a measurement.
{"material": "amorphous Ta₀.₇Ca₀.₃O₁.₂₅N₀.₅₃ on monolayer MoS₂", "family": "amorphous insulators on monolayer channels", "design": {"channel": "MoS2", "host": "Ta", "guest": "Ca", "share": 0.3, "nitrogen": 0.3}, "what": "one periodic stack of amorphous Ta₀.₇Ca₀.₃O₁.₂₅N₀.₅₃ and monolayer MoS₂, with two interfaces", "formula": "Ca12Mo12Ta28H8N22O53S24", "method": "A stack is periodic, with one perfect trigonal prismatic sheet of 12 formula units between the two faces of a film of the insulator. The film was melted and quenched alone by the learned potential PET-MAD, with every mass set to 25 u, and four hydrogens on each face, which extra anions balance (two H₂O in an oxide). Restraints kept it within 21 Å, the anions apart, and each hydrogen on an anion near its face. That potential, with D3's dispersion, laid the sheet on the film and set the stack's height. Then r²SCAN+rVV10 relaxed its atoms for up to about eight steps at Γ, and r²SCAN at one other k-point lined up the sheet and the film's middle by the potentials at their atoms. The insulator's edges are medians over 6 cells of the glass alone, which PET-MAD quenched and r²SCAN relaxed. They are from PBE0 with 1/ε∞ of exact exchange, in one snapshot of PET-MAD's zero-point and 300 K vibrations. The sheet is cut from the 2H crystal, as r²SCAN+rVV10 relaxes that. Its edges are the free sheet's in HSE06, each moved as spin–orbit coupling moves r²SCAN's. The code is our DFT code, but for the crystal, the spin–orbit shifts and the glass's ε∞, which are VASP's.", "check_against_measurements": {"summary": "This method failed its check, against 20 barriers for holes by photoemission on MoS₂ and WS₂ of one or more layers. A change of insulator was 1.31 eV off (root mean square), where 0.5 was allowed and predicting no change gives 1.28. The values were 1.0 eV off, and the worst, one each of TiO₂ and ZnO, 2.5 eV. Three changes of channel on silica were 0.95 eV off, against 0.57. Six conduction edges by internal photoemission were from 0.4 eV too low to 1.4 eV too high. These figures are from before hydrogen was tethered to the anions in the melt. The channel's gap, which the barrier for electrons subtracts, is unchecked, as are the density, the permittivity and the bonds.", "properties": {}}, "caveats": ["The barriers rest on the dipoles of the film's faces, which the potential and the assumed amount of hydrogen set, and the standard errors leave that out. The potential feels no long-range field, and nothing keeps a film unpolarised. So a stack's barriers are for the film's middle, between faces whose own can differ by 2 eV. An insulator that is grown on a sheet may meet it quite differently, and its screening of the sheet's gap isn't included.", "A stack has a gap if r²SCAN gives it over 0.3 eV at its one k-point. The others are averaged in, and the mean is unsound if they are the majority.", "By our own rule, a cell is partly crystallised if its cations' strongest Bragg peak is over half a perfect crystal's. Glassy ones have 0.15 to 0.4 of it, and some lie between.", "The hybrid's gaps of these glasses can miss those of real films by about 2 eV either way. Silica's is 9.9 eV against a measured 8.9 (Afanas'ev and Stesmans, 2000).", "The quick quench leaves defects in some films, such as molecules of water, or silicon with under four anions."], "this_stack": {"electron_barrier_ev": 1.424, "hole_barrier_ev": 0.685, "r2scan_gap_at_one_k_point_ev": 1.798}, "mean_of_all_stacks": {"electron_barrier_ev": 1.425, "hole_barrier_ev": 0.685, "percent_with_a_gap": 100.0}, "partly_crystallised": false, "strongest_bragg_peak_of_the_cations": 0.323, "closest_pair_across_without_hydrogen": {"atoms": "S–O", "angstrom": 2.9}, "hydrogens_on_no_anion": 0, "oxygens_with_two_or_more_hydrogens": 0, "quench_ps": 14.4, "structure_from_learned_potential": {"lattice_angstrom": [[11.0, 0.0, 0.0], [-5.5, 9.526, 0.0], [0.0, 0.0, 24.703]], "sites_fractional": [["Mo", 0.1661, 0.6691, 0.0637], ["S", 0.8334, 0.3371, 0.0002], ["S", 0.834, 0.3352, 0.1262], ["Mo", 0.3342, 0.0021, 0.0636], ["S", 0.9998, 0.6689, 0.001], ["S", 1.0, 0.6682, 0.1271], ["Mo", 0.167, 0.1686, 0.0623], ["S", 0.8352, 0.8333, 0.0015], ["S", 0.8329, 0.8357, 0.1264], ["Mo", 0.3338, 0.5032, 0.063], ["S", 0.0003, 0.1685, 0.9993], ["S", 0.0002, 0.1682, 0.1243], ["Mo", 0.4997, 0.8343, 0.0627], ["S", 0.1667, 0.5037, 0.001], ["S", 0.1665, 0.5019, 0.1261], ["Mo", 0.5006, 0.3353, 0.0634], ["S", 0.1666, 0.0001, 0.0008], ["S", 0.1676, 0.0037, 0.1266], ["Mo", 0.6667, 0.6682, 0.0637], ["S", 0.3347, 0.3364, 0.0], ["S", 0.3323, 0.3362, 0.1255], ["Mo", 0.8339, 0.0007, 0.0623], ["S", 0.501, 0.6684, 0.0], ["S", 0.4997, 0.6685, 0.1261], ["Mo", 0.6671, 0.1691, 0.0629], ["S", 0.3325, 0.8353, 0.0004], ["S", 0.3334, 0.8356, 0.1261], ["Mo", 0.8339, 0.5025, 0.0639], ["S", 0.4998, 0.1684, 0.0002], ["S", 0.5014, 0.1689, 0.1263], ["Mo", 1.0, 0.8342, 0.0643], ["S", 0.6676, 0.5022, 0.0007], ["S", 0.6666, 0.502, 0.1268], ["Mo", 0.9998, 0.3354, 0.0627], ["S", 0.6666, 0.002, 0.9998], ["S", 0.6681, 0.0019, 0.1247], ["Ca", 0.6905, 0.9779, 0.6246], ["O", 0.0769, 0.9408, 0.2907], ["Ta", 0.7587, 0.341, 0.6892], ["Ca", 0.9784, 0.385, 0.8348], ["O", 0.6586, 0.6316, 0.7811], ["N", 0.6058, 0.5613, 0.4652], ["Ca", 0.7396, 0.2938, 0.5516], ["O", 0.1032, 0.8097, 0.3978], ["O", 0.3835, 0.0459, 0.6547], ["N", 0.3737, 0.259, 0.57], ["Ta", 0.9913, 0.3926, 0.4047], ["N", 0.6516, 0.4024, 0.3773], ["Ta", 0.5222, 0.836, 0.7361], ["Ta", 0.86, 0.1856, 0.2816], ["O", 0.6771, 0.394, 0.6172], ["Ta", 0.5054, 0.2667, 0.3105], ["O", 0.7082, 0.142, 0.2395], ["O", 0.6514, 0.8472, 0.4691], ["Ta", 0.1872, 0.1834, 0.3892], ["O", 0.3305, 0.4946, 0.4984], ["O", 0.4499, 0.8546, 0.3427], ["N", 0.6986, 0.8421, 0.7086], ["O", 0.341, 0.5741, 0.2592], ["Ta", 0.9856, 0.8175, 0.3452], ["N", 0.9162, 0.3567, 0.3246], ["Ta", 0.4531, 0.393, 0.5043], ["N", 0.8068, 0.2764, 0.4487], ["N", 0.8888, 0.731, 0.6408], ["O", 0.4757, 0.986, 0.7516], ["O", 0.3931, 0.3907, 0.7876], ["O", 0.7683, 0.8529, 0.5829], ["Ta", 0.829, 0.4727, 0.3278], ["Ta", 0.8626, 0.6352, 0.8046], ["N", 0.7439, 0.8785, 0.8814], ["Ta", 0.6576, 0.7118, 0.5221], ["Ta", 0.3025, 0.4981, 0.8021], ["O", 0.7489, 0.028, 0.326], ["Ta", 0.5297, 0.9194, 0.5049], ["Ca", 0.6445, 0.1283, 0.8196], ["O", 0.5902, 0.1542, 0.351], ["O", 0.7627, 0.5205, 0.73], ["O", 0.0263, 0.2327, 0.4156], ["O", 0.7131, 0.4539, 0.8323], ["Ca", 0.0928, 0.2855, 0.5031], ["O", 0.3071, 0.2943, 0.6683], ["O", 0.4926, 0.2145, 0.8007], ["Ta", 0.7389, 0.6941, 0.698], ["O", 0.0977, 0.4908, 0.4706], ["O", 0.3482, 0.1639, 0.3694], ["O", 0.3477, 0.7753, 0.4564], ["O", 0.0111, 0.5999, 0.8035], ["N", 0.0581, 0.0221, 0.6469], ["N", 0.1873, 0.5179, 0.3721], ["N", 0.229, 0.4934, 0.8691], ["N", 0.449, 0.6002, 0.3904], ["O", 0.8569, 0.7672, 0.5116], ["O", 0.6463, 0.9255, 0.799], ["Ca", 0.001, 0.6726, 0.4767], ["O", 0.99, 0.1732, 0.2417], ["O", 0.5119, 0.7609, 0.5506], ["O", 0.9189, 0.526, 0.5525], ["O", 0.0839, 0.8139, 0.5636], ["O", 0.5542, 0.5505, 0.6742], ["O", 0.8868, 0.775, 0.8514], ["O", 0.49, 0.4511, 0.3217], ["N", 0.4573, 0.8299, 0.6595], ["N", 0.4266, 0.0687, 0.2765], ["O", 0.1311, 0.3967, 0.7646], ["O", 0.1465, 0.333, 0.5918], ["N", 0.154, 0.785, 0.6761], ["Ta", 0.9579, 0.8864, 0.5786], ["O", 0.6816, 0.063, 0.5401], ["O", 0.5664, 0.3024, 0.4875], ["Ta", 0.6156, 0.5709, 0.3858], ["Ta", 0.1938, 0.1967, 0.6055], ["Ta", 0.3018, 0.5941, 0.4382], ["N", 0.5414, 0.5296, 0.5672], ["Ta", 0.5754, 0.4082, 0.7754], ["Ca", 0.1324, 0.6025, 0.7297], ["Ta", 0.4039, 0.1037, 0.7303], ["N", 0.5454, 0.2999, 0.7046], ["O", 0.7448, 0.2008, 0.6442], ["Ta", 0.8009, 0.879, 0.8045], ["Ca", 0.8081, 0.9617, 0.4029], ["O", 0.1941, 0.6577, 0.5989], ["Ta", 0.0067, 0.6381, 0.6117], ["O", 0.4034, 0.276, 0.2437], ["O", 0.9472, 0.491, 0.6674], ["N", 0.2053, 0.29, 0.3269], ["O", 0.9411, 0.6522, 0.3001], ["O", 0.3936, 0.9224, 0.5534], ["Ta", 0.3237, 0.4918, 0.3273], ["Ta", 0.6325, 0.2388, 0.4263], ["O", 0.6829, 0.3774, 0.2742], ["Ca", 0.1637, 0.1346, 0.2443], ["Ta", 0.5502, 0.9897, 0.2939], ["Ca", 0.3353, 0.9364, 0.3889], ["Ca", 0.3421, 0.5707, 0.5909], ["Ca", 0.1302, 0.1954, 0.7399], ["N", 0.2131, 0.038, 0.7455], ["O", 0.7916, 0.2873, 0.7558], ["Ta", 0.0698, 0.8918, 0.6999], ["N", 0.7828, 0.7383, 0.367], ["O", 0.945, 0.0541, 0.7919], ["O", 0.2816, 0.2683, 0.4571], ["O", 0.0603, 0.0725, 0.5441], ["O", 0.5104, 0.854, 0.2368], ["Ta", 0.5057, 0.3869, 0.6296], ["Ta", 0.3253, 0.8617, 0.625], ["O", 0.9274, 0.5316, 0.399], ["O", 0.0282, 0.0025, 0.389], ["O", 0.8179, 0.2026, 0.8779], ["N", 0.3729, 0.6707, 0.7642], ["N", 0.9124, 0.7964, 0.7497], ["O", 0.5183, 0.0427, 0.4497], ["H", 0.4336, 0.3729, 0.2356], ["H", 0.3983, 0.6727, 0.2475], ["H", 0.5552, 0.8856, 0.2019], ["H", 0.3762, 0.043, 0.2402], ["H", 0.235, 0.5168, 0.9087], ["H", 0.8333, 0.1275, 0.8896], ["H", 0.6595, 0.885, 0.8929], ["H", 0.776, 0.8376, 0.9108]]}, "structure_after_r2scan": {"lattice_angstrom": [[11.0, 0.0, 0.0], [-5.5, 9.526, 0.0], [0.0, 0.0, 24.703]], "sites_fractional": [["Mo", 0.1633, 0.6825, 0.0623], ["S", 0.8297, 0.3501, 0.9982], ["S", 0.8302, 0.3476, 0.125], ["Mo", 0.3313, 0.0159, 0.0619], ["S", 0.9966, 0.6821, 0.9991], ["S", 0.9968, 0.6812, 0.126], ["Mo", 0.1633, 0.1823, 0.0609], ["S", 0.8322, 0.8466, 0.9996], ["S", 0.8297, 0.8492, 0.1253], ["Mo", 0.3299, 0.5151, 0.0614], ["S", 0.997, 0.182, 0.9971], ["S", 0.9958, 0.1817, 0.123], ["Mo", 0.4965, 0.8479, 0.0612], ["S", 0.1629, 0.5167, 0.9991], ["S", 0.1625, 0.5141, 0.1249], ["Mo", 0.4968, 0.3483, 0.0618], ["S", 0.1633, 0.0141, 0.9989], ["S", 0.1648, 0.0173, 0.1254], ["Mo", 0.6634, 0.6812, 0.062], ["S", 0.3307, 0.3489, 0.9981], ["S", 0.3291, 0.3487, 0.1246], ["Mo", 0.8306, 0.0147, 0.0605], ["S", 0.4973, 0.6814, 0.9981], ["S", 0.4961, 0.681, 0.1246], ["Mo", 0.6638, 0.1822, 0.0612], ["S", 0.3295, 0.8486, 0.9985], ["S", 0.331, 0.8491, 0.125], ["Mo", 0.8301, 0.5152, 0.0624], ["S", 0.4968, 0.1821, 0.9982], ["S", 0.4986, 0.1824, 0.125], ["Mo", 0.9973, 0.8481, 0.0629], ["S", 0.6639, 0.5151, 0.9987], ["S", 0.6627, 0.5145, 0.1256], ["Mo", 0.9959, 0.3482, 0.0609], ["S", 0.663, 0.0148, 0.9976], ["S", 0.6646, 0.015, 0.1234], ["Ca", 0.6975, 0.9761, 0.627], ["O", 0.0723, 0.931, 0.2887], ["Ta", 0.7598, 0.3367, 0.6898], ["Ca", 0.976, 0.3796, 0.8319], ["O", 0.659, 0.6272, 0.7819], ["N", 0.6074, 0.5565, 0.4659], ["Ca", 0.7427, 0.2887, 0.5517], ["O", 0.1038, 0.8034, 0.3972], ["O", 0.3844, 0.0467, 0.6554], ["N", 0.3743, 0.2545, 0.5704], ["Ta", 0.9918, 0.3859, 0.4049], ["N", 0.6537, 0.3979, 0.3785], ["Ta", 0.5241, 0.8353, 0.7377], ["Ta", 0.8628, 0.1803, 0.2812], ["O", 0.6775, 0.3848, 0.6181], ["Ta", 0.5058, 0.2637, 0.311], ["O", 0.7119, 0.1399, 0.2396], ["O", 0.6553, 0.8465, 0.4704], ["Ta", 0.1882, 0.1787, 0.3906], ["O", 0.3307, 0.487, 0.4998], ["O", 0.4492, 0.8491, 0.3411], ["N", 0.7002, 0.8362, 0.712], ["O", 0.3415, 0.5676, 0.2586], ["Ta", 0.9861, 0.8112, 0.3448], ["N", 0.9155, 0.3488, 0.3258], ["Ta", 0.4549, 0.3868, 0.5049], ["N", 0.8065, 0.268, 0.448], ["N", 0.8906, 0.7254, 0.6408], ["O", 0.4756, 0.9845, 0.7533], ["O", 0.3932, 0.3887, 0.7878], ["O", 0.7678, 0.8449, 0.5846], ["Ta", 0.8302, 0.467, 0.329], ["Ta", 0.8632, 0.6341, 0.8052], ["N", 0.7433, 0.8793, 0.8791], ["Ta", 0.6586, 0.7064, 0.5222], ["Ta", 0.3044, 0.4973, 0.8028], ["O", 0.7497, 0.0232, 0.3258], ["Ta", 0.5293, 0.9131, 0.5062], ["Ca", 0.6405, 0.1272, 0.822], ["O", 0.5879, 0.1473, 0.3512], ["O", 0.7641, 0.5194, 0.7303], ["O", 0.0278, 0.2254, 0.4163], ["O", 0.7143, 0.4508, 0.8321], ["Ca", 0.0964, 0.2816, 0.5041], ["O", 0.3091, 0.2889, 0.6688], ["O", 0.4898, 0.212, 0.8012], ["Ta", 0.7418, 0.6891, 0.6972], ["O", 0.0989, 0.484, 0.4708], ["O", 0.3503, 0.1601, 0.3703], ["O", 0.3504, 0.7692, 0.4565], ["O", 0.0118, 0.5984, 0.8031], ["N", 0.0595, 0.0166, 0.6471], ["N", 0.1886, 0.5119, 0.3728], ["N", 0.229, 0.4899, 0.8696], ["N", 0.4463, 0.5876, 0.3917], ["O", 0.8596, 0.7657, 0.5112], ["O", 0.6481, 0.9292, 0.7989], ["Ca", 0.0017, 0.6679, 0.477], ["O", 0.9918, 0.1682, 0.2402], ["O", 0.5104, 0.7515, 0.5501], ["O", 0.9207, 0.5209, 0.5536], ["O", 0.0832, 0.8073, 0.5639], ["O", 0.5551, 0.5436, 0.6761], ["O", 0.8868, 0.7757, 0.851], ["O", 0.4954, 0.4508, 0.321], ["N", 0.463, 0.8339, 0.6611], ["N", 0.4299, 0.0684, 0.2758], ["O", 0.1351, 0.399, 0.7641], ["O", 0.1457, 0.3264, 0.5932], ["N", 0.1557, 0.7859, 0.6771], ["Ta", 0.9579, 0.8812, 0.5782], ["O", 0.679, 0.0558, 0.5428], ["O", 0.5685, 0.2973, 0.4881], ["Ta", 0.6167, 0.5646, 0.3861], ["Ta", 0.1943, 0.191, 0.6062], ["Ta", 0.3019, 0.5868, 0.4394], ["N", 0.5448, 0.5246, 0.5683], ["Ta", 0.5768, 0.4078, 0.7753], ["Ca", 0.1384, 0.604, 0.7297], ["Ta", 0.4045, 0.102, 0.7323], ["N", 0.5479, 0.2964, 0.7055], ["O", 0.7545, 0.1989, 0.646], ["Ta", 0.8019, 0.8786, 0.8018], ["Ca", 0.8126, 0.9616, 0.4044], ["O", 0.1969, 0.6543, 0.6036], ["Ta", 0.0085, 0.6341, 0.6126], ["O", 0.4048, 0.2741, 0.2438], ["O", 0.9476, 0.4892, 0.6693], ["N", 0.2077, 0.2847, 0.3276], ["O", 0.9439, 0.6453, 0.3006], ["O", 0.3902, 0.9137, 0.5538], ["Ta", 0.3241, 0.4866, 0.3276], ["Ta", 0.6318, 0.2314, 0.4266], ["O", 0.6844, 0.3722, 0.2756], ["Ca", 0.1664, 0.1308, 0.2471], ["Ta", 0.5521, 0.9868, 0.2938], ["Ca", 0.3364, 0.9293, 0.3898], ["Ca", 0.3417, 0.5654, 0.5923], ["Ca", 0.1359, 0.1968, 0.7406], ["N", 0.2124, 0.035, 0.7475], ["O", 0.7899, 0.2839, 0.7575], ["Ta", 0.0721, 0.8911, 0.7016], ["N", 0.7844, 0.7318, 0.3684], ["O", 0.9455, 0.0534, 0.7892], ["O", 0.2826, 0.2612, 0.4587], ["O", 0.0617, 0.0677, 0.5446], ["O", 0.5085, 0.8532, 0.2354], ["Ta", 0.5068, 0.3808, 0.6301], ["Ta", 0.3287, 0.8629, 0.6267], ["O", 0.9295, 0.525, 0.3999], ["O", 0.0306, 0.9969, 0.3876], ["O", 0.8186, 0.2034, 0.8792], ["N", 0.3723, 0.6714, 0.766], ["N", 0.9103, 0.792, 0.7499], ["O", 0.5187, 0.0362, 0.4507], ["H", 0.4337, 0.3717, 0.2375], ["H", 0.396, 0.6664, 0.2473], ["H", 0.5565, 0.8894, 0.2013], ["H", 0.3838, 0.0471, 0.2387], ["H", 0.2264, 0.5119, 0.9091], ["H", 0.8318, 0.1259, 0.8896], ["H", 0.6572, 0.884, 0.8897], ["H", 0.7733, 0.8354, 0.9081]]}, "definitions": "The barrier for holes is the channel's valence edge less the insulator's, and that for electrons is the insulator's conduction edge less the channel's. By our own rule, the glass's valence edge passes over one filled level for every 20 anions, which in oxides usually puts it 0.2 to 0.7 eV under the highest, and with nitrogen can put it further. Its conduction edge passes over up to as many empty levels that are spread over fewer than ten atoms.", "run_times": ["r²SCAN and HSE06 on the channel in our DFT code, 2 runs (3 to 12 atoms): 8 to 30 s each on 16 vCPUs (AMD EPYC, Intel Xeon).", "melt, quench and vibrations of the glass with PET-MAD, 6 runs (103 atoms): 1,207 to 2,504 s each on 4 vCPUs (AMD EPYC, Intel Xeon).", "r²SCAN relaxation of the glass in our DFT code, 6 runs (103 atoms): 112 to 318 s each on 16 vCPUs (AMD EPYC, Intel Xeon).", "levels of the glass in our DFT code, once with HSE06 and twice with dielectric-dependent PBE0, 6 runs (103 atoms): 246 to 1,634 s each on 16 vCPUs (AMD EPYC, Intel Xeon).", "melt and quench of the film with PET-MAD, 16 runs (123 atoms): 855 to 2,671 s each on 4 vCPUs (AMD EPYC, Intel Xeon).", "relaxation of the sheet on the film with PET-MAD and D3, 16 runs (159 atoms): 214 to 642 s each on 4 vCPUs (AMD EPYC, Intel Xeon).", "r²SCAN+rVV10 relaxation of the stack in our DFT code, 16 runs (159 atoms): 57 to 133 s each on 16 vCPUs (AMD EPYC, Intel Xeon)."]}